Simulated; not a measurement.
{"formula": "Ba4SbAsO", "space_group": "I4mm", "property": "electronic permittivity and Born charges", "method": {"name": "HSE06 perturbation theory, with the ions held, on the structure from r²SCAN+rVV10", "program": "dft", "known_error": "In our tests of HSE06 on 19 crystals without moments, the electronic permittivity was typically 2% from the measured one, and at worst 35% too low."}, "notes": ["The indices and the reflectance, at normal incidence, hold well below the gap and above the vibrations, and the polarisability is by Clausius and Mossotti's relation. A single permittivity is a mean over directions, and the single index and the reflectance follow from the mean electronic permittivity. The principal indices are listed lowest first, and the birefringence is their spread.", "Tensors have x along a and y in the plane of a and b, and a Born tensor is that of the atom at its site's listed position, with a row for each direction of the field. An element's sites are numbered in the structure's order.", "The structure's stability wasn't tested in HSE06.", "The values leave out spin–orbit coupling.", "The remaining notes are on the crystal's structure and ground state.", "Without spin–orbit coupling, a narrow gap in r²SCAN+rVV10 of a compound of Sb, Te, Hg or Tl can be too wide as well as too narrow.", "With spin–orbit coupling a gap in r²SCAN+rVV10 is usually too narrow, so it needn't be nearer the real one than the gap without."], "caution": "Some of these results are doubtful; see the notes after them.", "values": {"electronic_permittivity": 7.41, "refractive_index": 2.72, "principal_refractive_indices": [2.689, 2.738, 2.738], "birefringence": 0.049, "reflectance_below_the_gap": 0.214, "electronic_polarisability_Å3_per_formula_unit": 39.3, "electronic_permittivity_tensor": [[7.5, 0, 0], [0, 7.5, 0], [0, 0, 7.23]], "born_charges_e": [{"site": "Ba1", "mean": 2.62, "tensor": [[2.53, 0, 0], [0, 2.53, 0], [0, 0, 2.8]]}, {"site": "Ba2", "mean": 2.38, "tensor": [[2.43, 0, 0], [0, 2.43, 0], [0, 0, 2.27]]}, {"site": "Ba3", "mean": 2.58, "tensor": [[2.75, 0, 0], [0, 2.62, 0], [0, 0, 2.37]]}, {"site": "Sb", "mean": -3.44, "tensor": [[-3.52, 0, 0], [0, -3.52, 0], [0, 0, -3.28]]}, {"site": "As", "mean": -3.54, "tensor": [[-3.44, 0, 0], [0, -3.44, 0], [0, 0, -3.76]]}, {"site": "O", "mean": -3.17, "tensor": [[-3.38, 0, 0], [0, -3.38, 0], [0, 0, -2.76]]}]}, "structure": {"cell": {"a": 5.152, "c": 18.189}, "sites": [["Ba", "2a", 0, 0, 0], ["Ba", "2a", 0, 0, 0.3555], ["Ba", "4b", 0, 0.5, 0.163], ["Sb", "2a", 0, 0, 0.8051], ["As", "2a", 0, 0, 0.5342], ["O", "2a", 0, 0, 0.1422]], "relaxed_in": "r²SCAN+rVV10", "starting_structure": "a calculated one from the Open Quantum Materials Database"}, "ground_state": {"method": "r²SCAN+rVV10", "program": "dft", "energy_above_hull_meV_per_atom": 0, "magnetic_order": "none"}, "notes_on_the_results": {"notes": ["Where the gap without exact exchange is narrow or closed, as it is here, HSE06's electronic permittivity can be far off."]}, "run_times": {"this_property": ["HSE06 single point (7 atoms, 36 k-points): 15 s on 16 vCPUs (AMD EPYC).", "HSE06 DFPT permittivity and Born charges with their ground state (7 atoms, 36 k-points, 864-point k-mesh for the field's response in a reduced basis, 2,048-point k-mesh for the sum of the electric susceptibility, 18-point k-mesh for the exact exchange in that response): 16 min on 32 vCPUs (AMD EPYC).", "Together these used 8.7 vCPU-hours."]}}